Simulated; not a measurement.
{"formula": "Ag3CoBr2Cl6", "space_group": "P-1", "property": "relaxed structure and formation energy", "method": {"name": "r²SCAN+U (U = 2.3 eV on Co)", "program": "dft", "known_error": "On oxides and halides with a U in our tests, it missed measured formation enthalpies by 0.03 eV per atom and volumes by 1% on average. Its competing phases and elements may have used any of our builds. Put on one zero, their energies agreed within 0.13 meV per atom in nine of ten, but about one magnetic run in fifty ended in another state."}, "notes": ["A learned potential took the relaxation's first steps, and DFT finished it. No distortion of lower symmetry was looked for, except any that an order of spins or orbitals brings, so the crystal may be unstable against one.", "The hull is built from a list of measured and predicted phases of these elements, in the same method. Most of those were relaxed by a learned potential and then loosely by DFT, which in a few left the potential's cell as it was.", "The energies of the metals with a U, and of O₂, F₂ and Cl₂, each have a shift that is fitted to measured formation enthalpies.", "The states at the Fermi level are averaged over about 0.1 eV.", "A label such as Ag1 counts that element's sites, in the structure's order.", "The formation energy is relative to fcc Ag, Co's fitted energy, solid Br₂ and Cl₂'s fitted energy.", "Our list of phases has no other structure of this formula, so none was compared.", "r²SCAN+U can choose the wrong magnetic order, or give one to a crystal that really has none.", "With a U, an order of the d orbitals can distort a crystal far more than it really does."], "caution": "Some of these results are doubtful; see the notes after them.", "structure": {"cell": {"a": 6.069, "b": 7.308, "c": 7.639, "alpha": 118.21, "beta": 95.69, "gamma": 91.26}, "sites": [["Ag", "1a", 0, 0, 0], ["Ag", "1e", 0.5, 0.5, 0], ["Ag", "1f", 0.5, 0, 0.5], ["Co", "1h", 0.5, 0.5, 0.5], ["Br", "2i", 0.2147, 0.1878, 0.8447], ["Cl", "2i", 0.2528, 0.1593, 0.3265], ["Cl", "2i", 0.267, 0.6747, 0.3691], ["Cl", "2i", 0.2999, 0.6314, 0.8002]], "relaxed_in": "r²SCAN+U (U = 2.3 eV on Co)", "before_relaxation": {"source": "a calculated one from the Alexandria database", "space_group": "C2/m", "cell": {"a": 13.471, "b": 7.3, "c": 5.845, "beta": 91.88}, "sites": [["Ag", "2a", 0, 0, 0], ["Ag", "4f", 0.25, 0.25, 0.5], ["Co", "2d", 0, 0.5, 0.5], ["Br", "4i", 0.1786, 0, 0.2062], ["Cl", "4i", 0.3697, 0, 0.7275], ["Cl", "8j", 0.0748, 0.278, 0.7184]]}}, "values": {"formation_energy_eV_per_atom": -0.574, "energy_above_hull_meV_per_atom": 51, "band_gap_eV": 0.0, "states_at_fermi_level_per_eV_per_atom": 0.36, "unenhanced_sommerfeld_coefficient_mJ_per_K2_per_mol_of_atoms": 0.84, "density_g_per_cm3": 4.23, "volume_Å3_per_atom": 24.68, "magnetic_order": "ferromagnetic", "kind_of_order_is_decided_in_this_method": false, "net_moment_μB_per_formula_unit": 3.79, "dimensions_of_bonding": 3, "is_polar": false, "nearest_neighbours_Å": {"Co–Cl": 2.37, "Ag–Cl": 2.41, "Ag–Br": 2.54}, "neighbours": {"Ag1": "4 Cl (2 at 2.52 and 2 at 3.13 Å) and 2 Br at 2.60 Å [AgCl₄Br₂ octahedron, uneven bonds, angles 85 to 95°]", "Ag2": "4 Cl (2 at 2.41 and 2 at 3.01 Å) and 2 Br at 2.54 Å [AgCl₄Br₂ octahedron, uneven bonds, angles 78 to 102°]", "Ag3": "4 Cl (2 at 2.44 and 2 at 2.55 Å) and 2 Br at 3.07 Å [AgCl₄Br₂ octahedron, angles 84 to 96°]", "Co": "6 Cl (2 at 2.37, 2 at 2.49 and 2 at 2.55 Å) [CoCl₆ octahedron, angles 85 to 95°]", "Br": "3 Ag (1 at 2.54, 1 at 2.60 and 1 at 3.07 Å, the nearest two 132° apart)", "Cl1": "2 Ag at 2.52 and 2.55 Å and 1 Co at 2.55 Å", "Cl2": "1 Co at 2.37 Å and 2 Ag at 2.44 and 3.01 Å", "Cl3": "2 Ag at 2.41 and 3.13 Å and 1 Co at 2.49 Å"}, "shortest_distances_of_other_pairs_Å": {"Ag–Co": 3.65, "Ag–Ag": 3.84}, "lowest_mixture_of_other_formulas": [{"formula": "Ag3Cl4", "space_group": "P-1", "share_of_atoms": 0.583, "formation_energy_eV_per_atom": -0.613, "structure_is_by_analogy": true}, {"formula": "CoCl2", "space_group": "R-3m", "share_of_atoms": 0.25, "formation_energy_eV_per_atom": -1.074, "structure_is_from": "the Materials Project"}, {"formula": "Br2", "share_of_atoms": 0.167}], "energy_above_that_mixture_meV_per_atom": 51}, "notes_on_the_results": {"notes": ["The crystal's relaxation began in space group C2/m with 12 atoms in the primitive cell, and didn't keep that symmetry.", "Through its 2 Br and 4 Cl, Ag1 shares corners with 8 Ag (Ag–Cl/Br–Ag 120 to 132°) and 4 Co. Through their 2 Br and 4 Cl, Ag2 and Ag3 each share edges with 2 Ag and 2 Co, and corners with 4 Ag (Ag–Br/Cl–Ag 120 to 132°). Through its 6 Cl, Co shares edges with 4 Ag, and corners with 4 Ag.", "The magnetic order is undecided, since the lowest states are too close to rank with confidence.", "Occupations of the d shells' natural orbitals, out of 1 for each spin, with U = 2.3 eV on Co: Co, majority 1.00 × 4, 0.99 and minority 0.99 × 2, 0.16, 0.11, 0.03.", "The electrons with a U may settle in several states, and this is the lowest that a search found in this cell. The orbitals with a U have less symmetry than the starting structure, and the atoms were free to follow.", "The crystal comes out as a metal with its U, which suits insulators: a U favours moments, and an order of charges or orbitals that would open a gap can be missed."]}, "run_times": {"relaxation_and_ground_state": ["The learned potential PET-OMat, first guess at the structure, which DFT may not use (12 atoms): 9 s on 4 vCPUs (AMD EPYC).", "r²SCAN+U single point, 7 runs (12 atoms, spin-polarised): from 32 s (3×3×3 k-mesh, light settings) to 3.8 min (36 k-points) on 4 vCPUs (Intel Xeon), summing to 8.6 min.", "r²SCAN+U single point, 39 runs: from 8 s (12 atoms, 120 k-points, light settings) to 4.7 min (24 atoms, 210 k-points, spin-polarised) on 16 vCPUs, summing to 32 min.", "r²SCAN+U search for the lowest filling of the orbitals, 3 runs (12 atoms, spin-polarised, light settings): from 63 s (8 k-points) to 13 min (9 k-points) on 4 vCPUs (Intel Xeon), summing to 20 min.", "r²SCAN+U relaxation, 9 runs (spin-polarised): from 43 s (12 atoms, 140 k-points, 2 steps) to 12 min (24 atoms, 80 k-points, 9 steps) on 16 vCPUs (Intel Xeon), summing to 31 min.", "r²SCAN+U single point (24 atoms, 60 k-points, spin-polarised, light settings): 14 min on 16 vCPUs (Intel Xeon).", "r²SCAN+U single point with band energies (12 atoms, 420 k-points, bands at 427 k-points, spin-polarised): 2.6 min on 16 vCPUs (Intel Xeon).", "Together these used 23 vCPU-hours."]}}